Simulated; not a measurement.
{"formula": "RbCl4F", "space_group": "C2/c", "property": "orbital make-up of the electronic states", "method": {"name": "r²SCAN+rVV10, with Löwdin's projections of the states", "program": "our DFT code", "known_error": "In our tests on 61 crystals, our DFT code and VASP agreed within 0.05 eV on a centre and 1 point on a share nine times in ten, but another choice of orbitals often changes a share by 10 to 60% of itself, and typically moves a centre by 0.1 eV, or by 0.3 for an early metal's d and 0.7 for a metal's p."}, "notes": ["Our DFT code projects the states on free atoms' orbitals, made orthogonal by Löwdin's method, and our own script averages over energy, so counts and shares are approximate.", "A shell's centre is the mean energy of the middle 80% of its filled states, over all its element's atoms, and its marks are the means around their 10% and 90% points. Its count includes its share of the bonds, so a formally empty shell has one too.", "What a shell has below the lowest energy that is counted, as in the 2s bands of N, O and F, is left out, so its count can be short.", "Energies are from the valence-band top, and states are counted down to −12 eV, or −17 for Rb 4p. A shell may have gaps between its marks, so its centre is a mean and needn't be a level. Weight in a distant band can pull a mark far out, and the centre too.", "The shares of the highest filled and the lowest empty state are means over any states that are degenerate with them. Those within 0.3 eV can differ, since a flatter band nearby can outweigh that state.", "The rest of the states lies in shells that aren't named, such as most elements' outer s, or in no orbital, as between the atoms. Most metals' empty p shells aren't projected on, so their neighbours' counts and shares take in part of that weight.", "These states are calculated without spin–orbit coupling, which would split Rb 4p.", "The remaining notes are on the crystal's structure and ground state.", "The gap of a halide in r²SCAN+rVV10 is typically 25 to 35% too narrow, by our tests."], "caution": "The crystal's structure or ground state is in some doubt; see the notes after the results.", "structure": {"cell": {"a": 4.893, "b": 11.74, "c": 11.044, "beta": 95.6}, "sites": [["Rb", "4e", 0, 0.1826, 0.25], ["Cl", "8f", 0.023, 0.1837, 0.9339], ["Cl", "8f", 0.2413, 0.0594, 0.6447], ["F", "4e", 0, 0.5677, 0.25]], "relaxed_in": "r²SCAN+rVV10", "starting_structure": "a calculated one from the Alexandria database"}, "values": {"filled_shells": {"Rb 4p": {"electrons_per_atom": 6.0, "centre_eV": -8.42, "lower_mark_eV": -8.5, "upper_mark_eV": -8.3}, "Cl 3p": {"electrons_per_atom": 4.9, "centre_eV": -2.15, "lower_mark_eV": -5.0, "upper_mark_eV": -0.2}, "F 2p": {"electrons_per_atom": 5.6, "centre_eV": -1.78, "lower_mark_eV": -3.9, "upper_mark_eV": -0.9}}, "shares_within_0.3_eV_of_the_valence_band_top_percent": {"Cl 3p": 93, "F 2p": 6, "the rest": 1}, "shares_within_0.3_eV_of_the_conduction_band_bottom_percent": {"Cl 3p": 81, "F 2p": 9, "the rest": 10}, "shares_of_the_highest_filled_state_percent": {"Cl 3p": 93, "F 2p": 6}, "shares_of_the_lowest_empty_state_percent": {"Cl 3p": 78, "F 2p": 8, "the rest": 14}}, "ground_state": {"method": "r²SCAN+rVV10", "program": "our DFT code", "energy_above_hull_meV_per_atom": 36, "magnetic_order": "none"}, "notes_on_the_results": {"notes": ["The highest energy at which Rb 4p holds most of the states is −8.33 eV, and the next band begins 2.70 eV above that.", "The remaining notes are on the crystal's structure and ground state.", "The crystal's relaxation began in space group P-1 with 12 atoms in the primitive cell, and ended within 0.03 Å of the higher symmetry of space group C2/c.", "The crystal's strongest bonds, judged by their lengths, formed layers before its relaxation, and now form a three-dimensional network."]}, "run_times": {"this_property": ["Our DFT code, r²SCAN+rVV10 single point with density of states (12 atoms, 90 k-points, 650-point k-mesh for the density of states): 56 s on 16 vCPUs (Intel Xeon)."]}}